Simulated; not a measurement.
{"formula": "Y2Cr2C3", "space_group": "C2/m", "property": "vacancy", "of": {"defect": "Y vacancy", "charge": 0}, "method": {"name": "r²SCAN supercell, relaxed in a fixed cell", "program": "dft", "known_error": "In 25 pure metals the vacancy's energy was 0.3 eV from the measured one on average and up to 1.1 eV off; no alloy or metallic compound was checked, and of magnetic compounds only two oxides, whose O vacancies were 0.3 and 0.9 eV too high."}, "notes": ["It is in an antiferromagnetic supercell of 84 atoms that repeats every 10.4 Å.", "In the compound the chemical potential of Y is at most its element's, and wherever it is lower, the vacancy costs less by as much.", "The remaining notes are on the crystal's structure and ground state.", "r²SCAN can give a metal moments that are too large, or that the real one lacks, and can choose the wrong order."], "values": {"formation_energy_with_its_atom_put_in_its_element_eV": 3.82, "the_same_with_no_atom_moved_eV": 4.65, "element_as": "hcp Y (space group P6_3/mmc, ferromagnetic in r²SCAN, unlike the real metal; the moments lower that metal by about 40 meV per Y atom)", "change_of_net_moment_muB": 2.7}, "structure": {"cell": {"a": 10.409, "b": 3.398, "c": 5.547, "beta": 105.75}, "sites": [["Y", "4i", 0.3943, 0, 0.6824], ["Cr", "4i", 0.1562, 0, 0.8906], ["C", "2a", 0, 0, 0], ["C", "4i", 0.2874, 0, 0.2276]], "relaxed_in": "r²SCAN", "starting_structure": "a calculated one from the Materials Project"}, "ground_state": {"method": "r²SCAN", "program": "dft", "energy_above_hull_meV_per_atom": 0, "magnetic_order": "antiferromagnetic"}, "notes_on_the_results": {"notes": ["Relaxing moves the nearest atoms: 5 C by 0.03 to 0.20 Å outwards. The only distance that shortens by 0.4 Å or more, to under 3.6 Å, is C–Y, from 3.21 to 2.76 Å.", "A learned potential (PET-OMat) gave DFT its first guess, and found no other low minimum by pushing the atoms around this vacancy."]}, "run_times": {"this_property": ["The learned potential PET-OMat, relaxations of a supercell with a vacancy (83 atoms, 1 defect position): 41 s on 16 vCPUs (AMD EPYC).", "r²SCAN relaxation in a fixed cell, 2 runs (20 k-points, spin-polarised): 3.1 min (83 atoms, 5 steps) and 4.3 min (84 atoms, 6 steps) on 16 vCPUs (AMD EPYC).", "r²SCAN single point, 4 runs (spin-polarised): from 10 s (14 atoms, 120 k-points) to 10 min (83 atoms, 135 k-points) on 16 vCPUs (AMD EPYC), summing to 13 min.", "Together these used 5.5 vCPU-hours.", "Its runs, timed or not, include those on the perfect crystal, but not any shared ones behind its element's energy."]}}